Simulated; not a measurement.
{"formula": "TiAg2", "space_group": "P4/nmm", "property": "plasma frequency and Fermi velocity", "method": {"name": "r²SCAN", "program": "The DFT code and BoltzTraP2 26.3.1", "known_error": "In our tests on 28 metals, its plasma frequencies missed the measured ones by 13% in the median and were mostly too high, most of all in the magnets Fe and FeSn, at 1.7 and 2.6 times the measured."}, "notes": ["BoltzTraP2 interpolated the bands from 1200 irreducible k-points. The sums over the Fermi surface are at 300 K, without spin–orbit coupling. The plasma frequency is Drude's, unscreened. All electrons are taken to have one mean free path λ, which isn't calculated. Correlations that make electrons heavier are left out."], "caution": "The crystal's structure or ground state is in some doubt; see the notes after the results.", "structure": {"origin_choice": 2, "cell": {"a": 2.87, "c": 12.526}, "sites": [["Ti", "2c", 0.25, 0.25, 0.0763], ["Ag", "2c", 0.25, 0.25, 0.4169], ["Ag", "2c", 0.25, 0.25, 0.7517]], "relaxed_in": "r²SCAN", "starting_structure": "a calculated one from the Alexandria database"}, "values": {"plasma_frequency_eV": 4.94, "rms_fermi_velocity_1e5_m_per_s": 5.4, "resistivity_times_mean_free_path_1e-16_ohm_m2": 13.2, "lowest_plasma_frequency_eV": 4.49, "highest_plasma_frequency_eV": 5.14, "resistivity_times_mean_free_path_along_best_axis_1e-16_ohm_m2": 12.8, "resistivity_times_mean_free_path_along_worst_axis_1e-16_ohm_m2": 13.4}, "ground_state": {"method": "r²SCAN", "program": "dft", "energy_above_hull_meV_per_atom": 11, "magnetic_order": "none"}, "notes_on_the_results": {"notes": ["The plasma frequency is 5.14 eV in the ab plane and 4.49 along c, with a root mean square of 4.94.", "The resistivity times λ is 13.4 × 10⁻¹⁶ Ω m² in the ab plane and 12.8 along c, with a harmonic mean of 13.2.", "The remaining notes are on the crystal's structure and ground state.", "Learned potentials relaxed some other structures of this formula and put them higher, and DFT didn't calculate them, so one may still be lower."]}, "run_times": {"this_property": ["r²SCAN single point with band energies, 5 runs (6 atoms, 400 k-points): from 17 s (bands at 90 k-points) to 24 s (bands at 207 k-points) on 4 vCPUs (AMD EPYC), summing to 93 s.", "r²SCAN single point with band energies, 2 runs (6 atoms, 400 k-points): 9 s (bands at 459 k-points) and 12 s (bands at 1,200 k-points) on 16 vCPUs (AMD EPYC).", "BoltzTraP2, band interpolation and Boltzmann transport, 4 runs (6 atoms, 6 bands): from 10 s (90 irreducible k-points) to 20 s (1,200 irreducible k-points) on 4 vCPUs (AMD EPYC), summing to 54 s.", "Together these used 15 vCPU-minutes."]}}